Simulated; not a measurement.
{"formula": "MnPd7Ge2", "space_group": "I4/mmm", "property": "altermagnetism and spin splitting", "method": {"name": "r²SCAN", "program": "dft", "known_error": "Its classing of a given order agreed with a second analysis for all 137 antiferromagnets in our tests, so it is as sure as the calculated order and structure."}, "notes": ["The remaining notes are on the crystal's structure and ground state.", "r²SCAN can give a metal moments that are too large, or that the real one lacks, and can choose the wrong order."], "values": {"is_altermagnet": false, "largest_spin_moment_within_a_sphere_μB": 4.27}, "structure": {"cell": {"a": 4.004, "c": 19.688}, "sites": [["Mn", "2a", 0, 0, 0], ["Pd", "2b", 0, 0, 0.5], ["Pd", "4d", 0, 0.5, 0.25], ["Pd", "8g", 0, 0.5, 0.0986], ["Ge", "4e", 0, 0, 0.3282]], "relaxed_in": "r²SCAN", "starting_structure": "a calculated one from the Alexandria database"}, "ground_state": {"method": "r²SCAN", "program": "dft", "energy_above_hull_meV_per_atom": 15, "magnetic_order": "antiferromagnetic"}, "notes_on_the_results": {"notes": ["In the calculated order, spins are parallel out to 8.95 Å, and opposed in all of the Mn–Mn pairs at 10.24 Å and in none at 11.33 Å. The real crystal's pattern can be another.", "It isn't an altermagnet, since a translation takes one spin's atoms to the other's, which makes the two spins' bands the same at every k-point. None of the orders that were searched is one."]}}